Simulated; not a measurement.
{"formula": "Ce2O3", "space_group": "Ia-3", "property": "effective masses", "method": {"name": "r²SCAN+U without spin–orbit coupling or phonons, as the bare bands' conductivity masses, averaged over each edge's carriers at 300 K", "program": "The DFT code and BoltzTraP2 26.3.1"}, "notes": ["The distance to the next band is the least at one k-point, among the states within 0.1 eV of the edge.", "A density-of-states mass is that of one band with both spins which would hold as many carriers.", "The moments are held in their order, which a real crystal may have lost at 300 K. Another order, even of nearly the same energy, can halve or double a heavy mass.", "Values are capped at 50 mₑ. A heavier mass is only rough, and the interpolation's noise can make it far too light.", "These masses can depend strongly on the U, and with the same U two codes differed by a quarter in one of our tests. Real carriers in such a crystal may hop as small polarons, which are left out.", "Coordinates of k are in the reciprocal axes of the conventional cell.", "The remaining notes are on the crystal's structure and ground state.", "In our tests on UO₂, CeO₂ and CeF₃, the gap in r²SCAN+U was about 1 to 3 eV too narrow (against the measured gaps in Chen and Kaltsoyannis, J. Phys. Chem. C 126, 11426, 2022; Lukens et al., Chemical Science, 2023; and Itoh et al., Journal of Luminescence, 2009).", "r²SCAN+U can choose the wrong magnetic order, or give one to a crystal that really has none."], "caution": "Some of these results are doubtful; see the notes after them.", "structure": {"cell": {"a": 11.23}, "sites": [["Ce", "8a", 0, 0, 0], ["Ce", "24d", 0.279, 0, 0.25], ["O", "48e", 0.101, 0.1394, 0.6292]], "relaxed_in": "r²SCAN+U (U = 1 eV on Ce)", "starting_structure": "a calculated one from the Materials Project"}, "values": {"electron_mass_mₑ": 0.82, "electron_density_of_states_mass_mₑ": 0.49, "effective_density_of_conduction_states_at_300_K_per_cm3": 8.6e+18, "conduction_bottom_at": "Γ", "distance_to_the_next_conduction_band_of_its_spin_eV": 0.37, "distance_to_the_conduction_bottom_of_the_other_spin_eV": 0.21, "hole_mass_mₑ": "over 50", "hole_density_of_states_mass_mₑ": 28, "effective_density_of_valence_states_at_300_K_per_cm3": 3.7e+21, "valence_top_at": "near k = (0.5, 0.06, 0.22)", "distance_to_the_next_valence_band_of_its_spin_eV": 0.0, "distance_to_the_valence_top_of_the_other_spin_eV": "over 3"}, "ground_state": {"method": "r²SCAN+U", "program": "dft", "energy_above_hull_meV_per_atom": 0, "magnetic_order": "ferromagnetic", "kind_of_order_is_decided_in_this_method": false}, "notes_on_the_results": {"notes": ["Holes, whose edge lies at a point near k = (0.5, 0.06, 0.22): 80 mₑ in all directions. Their density-of-states mass, that of one band with both spins which would hold as many carriers as all their valleys do, is 27.7 mₑ. At the edge's own wavevector, the next band of its spin lies 0.02 eV lower. Among the states within 0.1 eV of the edge, that vertical distance falls to zero. The other spin's edge lies about 3.09 eV lower.", "The gap of these bands, 0.77 eV, is well under HSE06's, 2.38, so their edges may be other states than the real ones, or have other shapes.", "The conduction band may be cerium's 4f, which r²SCAN misplaces.", "A check of the slopes at some points suggests that the interpolation makes the holes about 7% too light.", "The remaining notes are on the crystal's structure and ground state.", "The magnetic order is undecided, since the lowest states are too close to rank with confidence.", "The electrons with a U may settle in several states, and the search for others didn't end, so a lower one may have been missed."], "on_the_method": {"known_error": "We have no test on magnets or on bands as narrow as its holes', whose masses depend strongly on the functional and the U, and whose real carriers often hop as small polarons."}}, "run_times": {"this_property": ["r²SCAN+U single point with band energies, 6 runs (40 atoms, 4×4×4 k-mesh, spin-polarised): from 76 s (bands at 1 k-point) to 9.0 min (bands at 320 k-points) on 16 vCPUs (AMD EPYC), summing to 30 min.", "BoltzTraP2, band interpolation and Boltzmann transport (40 atoms, 21 bands, 71 irreducible k-points): 6 s on 4 vCPUs (Intel Xeon).", "Together these used 8.1 vCPU-hours."]}}